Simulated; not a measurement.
{"formula": "BiScO4", "space_group": "Cmmm", "property": "point defect", "of": {"defect": "Mg on Sc's site"}, "method": {"name": "DD-RSH-CAM supercell at one k-point, with the atoms held where r²SCAN left them after a search in PBEsol, and corrected for its size", "program": "VASP 6.6.1, with our DFT code for the band gap and the permittivities, and pydefect 0.10.1 for the correction", "known_error": "Four deep acceptors' levels were 0.4 to 1.2 eV deeper than measured."}, "notes": ["Charges from +1 to −1 were calculated, in a supercell of 72 atoms whose images lie 9.7 Å apart. There, at one mean-value k-point, away from Γ, VASP relaxed ten defect structures with PBEsol, and then, with r²SCAN, the best at each charge that the defect held. A relaxation stops, often at its first step in the second functional, once it is predicted to gain under 4 meV more in the first or 8 meV in the second, and that gain is counted. One that runs out of steps may have up to 50 meV left. The size correction (after Kumagai and Oba) uses a static permittivity of 16.5 to 17.6 by axis.", "Each charge's spin was chosen at a k-point that splits degenerate levels, and in PBEsol unless another came close there, so a higher one may be the true one. Only the nearest neighbours are listed, so longer bonds may be left out.", "In our tests on nine oxides of Zn, Cd or main-group metals, DD-RSH-CAM's gap was always wider than the measured one, by 0.7 eV on average. So this gap may be too wide, and levels may lie nearer one edge or both than is given."], "caution": "Some of these results are doubtful; see the notes after them.", "values": {"host_band_gap_eV": 2.66, "stable_charges": [1, 0, -1], "further_charges_may_be_stable": true, "transition_levels": [{"charges": "+1/0", "above_valence_band_eV": 0.22, "below_conduction_band_eV": 2.44}, {"charges": "0/-1", "above_valence_band_eV": 1.68, "below_conduction_band_eV": 0.98}]}, "structure": {"cell": {"a": 6.735, "b": 6.992, "c": 3.282}, "sites": [["Bi", "2a", 0, 0, 0], ["Sc", "2c", 0.5, 0, 0.5], ["O", "4g", 0.3059, 0, 0], ["O", "4j", 0, 0.1952, 0.5]], "relaxed_in": "r²SCAN", "starting_structure": "a calculated one from the Alexandria database"}, "ground_state": {"method": "r²SCAN", "program": "our DFT code", "energy_above_hull_meV_per_atom": 22, "magnetic_order": "none"}, "notes_on_the_results": {"notes": ["VASP then ran DD-RSH-CAM on four of the defect's structures and on the perfect cell, with the atoms held. Those are the states that were stable in r²SCAN or might become so, and the hybrid hasn't tested any other charge. The valence-band top is the perfect cell's highest level, moved by r²SCAN's step from its k-point to the true top, and the gap of 2.7 eV is DD-RSH-CAM's by our DFT code. These values leave out spin–orbit coupling, which widens the ground state's gap by 0.04 eV. DD-RSH-CAM's share of exact exchange falls from 100% at short range to 18% at long range, which is the inverse of the crystal's electronic permittivity, and is half way between at 0.3 Å.", "As the Fermi level rises through the gap, the defect's charge goes from +1 to 0, then −1. (+1/0) lies 0.22 eV above the valence-band top and 2.44 eV below the conduction-band bottom. (0/−1) lies 1.68 eV above the valence-band top and 0.98 eV below the conduction-band bottom.", "Counting from the valence-band top, the study from r²SCAN's energies, in HSE06's gap of 1.7 eV, has (0/−1) at 0.49 eV. That puts (0/−1) 1.26 eV below HSE06's conduction-band bottom. That study's energy at a charge of 0 isn't plain r²SCAN's, whose self-interaction tends to spread a carrier. The trapped hole's energy is taken from its orbital, as calculated in the same structure without that carrier.", "At a charge of −1, it has 6 O at 2.09 to 2.11 Å, where Sc had 6 O at 2.10 to 2.13 Å. At a charge of 0, with one unpaired electron and 86% of the atoms' spin on one O, it has 6 O at 2.04 to 2.13 Å, where Sc had 6 O at 2.10 to 2.13 Å. At a charge of +1, with two unpaired electrons and 48% of the atoms' spin on two O, it has 6 O at 1.91 to 2.11 Å, where Sc had 6 O at 2.10 to 2.13 Å, and lies 0.3 Å off the site, and two O have formed a bond of 1.39 Å.", "At a charge of +1, DD-RSH-CAM leaves a force of 2.7 eV/Å, net of any in the perfect cell, on an atom, so that state might gain up to some tenths of an eV by relaxing. With self-interaction taken out, the study in r²SCAN traps a hole 0.49 eV from the valence-band top, at a charge of 0. Methods can differ by half an eV or more on such a carrier, even on one structure.", "No starting structure put a second hole into the first one's distortion, so a state with two may lie lower than any here, which would deepen its level or add one.", "The remaining notes are on the crystal's structure and ground state.", "At its size, the gap in r²SCAN is typically 20 to 40% too narrow, by our tests, and can be under half the real one."]}, "run_times": {"this_property": ["Our DFT code, r²SCAN DFPT permittivity and Born charges with their ground state (6 atoms, 512 k-points, further k-points of its own for the field's response): 32 s on 16 vCPUs (AMD EPYC).", "Our DFT code, RPA@r²SCAN dielectric matrix at one q-point with its ground state (6 atoms, 8 k-points, 694 empty bands, 150 eV screening cutoff): 9 s on 4 vCPUs (AMD EPYC).", "Our DFT code, DD-RSH-CAM single point (6 atoms, 216 k-points): 24 s on 16 vCPUs (AMD EPYC).", "Our DFT code, DD-RSH-CAM's screened stand-in single point with band energies (6 atoms, 216 k-points, bands at 1 k-point): 29 s on 16 vCPUs (AMD EPYC).", "Our DFT code, r²SCAN single point (6 atoms, 128 k-points): 5 s on 4 vCPUs (AMD EPYC).", "Our DFT code, HSE06 single point with band energies (6 atoms, 216 k-points, bands at 1 k-point): 31 s on 16 vCPUs (AMD EPYC).", "Our DFT code, r²SCAN single point with band energies (6 atoms, 216 k-points, bands at 4 k-points): 6 s on 4 vCPUs (AMD EPYC).", "Our DFT code, r²SCAN DFPT Γ-point phonons, permittivity and Born charges with their ground state (6 atoms, 512 k-points, further k-points of its own for the field's response): 42 s on 16 vCPUs (AMD EPYC).", "pydefect, finite-size charge corrections, 15 runs: 2 to 3 s each on 4 vCPUs (AMD EPYC), summing to 33 s.", "Its runs, timed or not, include those on the perfect crystal, and the semilocal search for the defect's structures."]}}